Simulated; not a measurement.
{"formula": "Li6NiF8", "space_group": "Fm-3m", "property": "magnetic ordering temperature, exchange couplings and magnons", "method": {"name": "r²SCAN+U (U = 2.4 eV on Ni) fit to collinear orders' energies, with a classical Monte Carlo", "program": "The DFT code and UppASD 6.0.2", "known_error": "On oxides and fluorides with a U it was mostly too low, and came within a quarter of the measured ordering temperature for 7 of 9 in our first test but only 1 of 11 in a second, where it gave 0.1 to 2 times the measured one, and it was far too high for a ferromagnetic iodide."}, "notes": ["These values belong to the calculated collinear order, which may well not be the real one, and another order would have others.", "The couplings are from the energies of collinear orders, with the relaxed crystal held. 4 runs were made, in cells of up to 30 atoms. The k-meshes have 32 to 36 points.", "They are fitted to E = −Σ J e·e over pairs of unit vectors, so a positive J favours parallel spins. There are 2 couplings, out to 8.1 Å, which take in those of longer bonds. They have as many terms as there are energies, so nothing tests the fit.", "The model leaves out anisotropy, which can hold a collinear order against a small gain.", "The Curie–Weiss temperature is much rougher than an ordering temperature, and can have the wrong sign where couplings compete.", "A coupling's neighbours are the number of such pairs that an atom of its first site has, on average.", "With the same couplings, quantum spins S would have mean-field and Curie–Weiss temperatures (S + 1)/S times as large as these classical ones.", "With a U the couplings and magnons may still be too strong. Classical spins order too low, which can hide that in the temperature.", "The remaining notes are on the crystal's structure and ground state.", "In our tests on five chlorides and bromides, the gap in r²SCAN with a U was up to 1.5 eV too narrow. We have tested no fluoride, whose gap may be several eV too narrow.", "r²SCAN+U can choose the wrong magnetic order, or give one to a crystal that really has none."], "values": {"neel_temperature_K": null, "mean_field_temperature_K": null, "curie_weiss_temperature_K": -3.9, "model_keeps_the_order": false, "magnon_bandwidth_meV": null, "mean_spins_with_what_they_induce_μB": {"Ni": 2.0}, "chief_couplings": [{"pair": "Ni–Ni", "distance_Å": 5.75, "neighbours": 12, "spins": "67% opposed", "J_meV": -0.08}, {"pair": "Ni–Ni", "distance_Å": 8.13, "neighbours": 6, "spins": "parallel", "J_meV": 0.0}]}, "structure": {"cell": {"a": 8.132}, "sites": [["Li", "24d", 0, 0.25, 0.25], ["Ni", "4a", 0, 0, 0], ["F", "8c", 0.25, 0.25, 0.25], ["F", "24e", 0.2423, 0, 0]], "relaxed_in": "r²SCAN+U (U = 2.4 eV on Ni)", "starting_structure": "a calculated one from the Alexandria database"}, "ground_state": {"method": "r²SCAN+U", "program": "dft", "energy_above_hull_meV_per_atom": 30, "magnetic_order": "antiferromagnetic"}, "notes_on_the_results": {"notes": ["All of one atom's couplings add up to: Ni +0.33 meV. In such a sum each counts as positive where it favours this order. In the model, parallel spins lie 0.67 meV per spin above this order, with the structure held.", "Cooled in UppASD, the model ends in another collinear order, under 0.01 meV per spin below this order. That gain is 1.1% of the cooled state's energy. In that state the Ni–Ni pairs at 5.75 Å that are opposed in this order have a mean cosine of −0.50, and the Ni–Ni pairs at 5.75 Å that are parallel in this order have a mean cosine of 0.00.", "In a classical Monte Carlo (UppASD) the cooled state orders at 0.44 K, against 1.3 K in mean field. Since that state isn't the collinear order that was calculated, neither of its temperatures is given as a value."]}, "run_times": {"this_property": ["r²SCAN+U single point, 4 runs (30 atoms, spin-polarised): from 18 s to 21 s (both of those: 36 k-points) on 4 vCPUs (Intel Xeon), summing to 76 s.", "UppASD, classical Heisenberg Monte Carlo temperature scan with the model's ground state (2 spins and 18 couplings per cell, supercells of some thousands of spins): 34 s on 16 vCPUs (AMD EPYC).", "Together these used 14 vCPU-minutes."]}}